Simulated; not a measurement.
{"formula": "ScGa2Si", "space_group": "P4/mmm", "property": "orbital make-up of the electronic states", "method": {"name": "r²SCAN, with Löwdin's projections of the states", "program": "our DFT code", "known_error": "In our tests on 61 crystals, our DFT code and VASP agreed within 0.05 eV on a centre and 1 point on a share nine times in ten, but another choice of orbitals often changes a share by 10 to 60% of itself, and typically moves a centre by 0.1 eV, or by 0.3 for an early metal's d and 0.7 for a metal's p."}, "notes": ["Our DFT code projects the states on free atoms' orbitals, made orthogonal by Löwdin's method, and our own script averages over energy, so counts and shares are approximate.", "A shell's centre is the mean energy of the middle 80% of its filled states, over all its element's atoms, and its marks are the means around their 10% and 90% points. Its count includes its share of the bonds, so a formally empty shell has one too.", "Energies are from the Fermi level, and states are counted down to −17 eV. A shell may have gaps between its marks, so its centre is a mean and needn't be a level. Weight in a distant band can pull a mark far out, and the centre too.", "Densities of states are of both spins, and are converged to about 5%, except beside narrow peaks and in dips. Those at the Fermi level are averaged over about 0.1 eV, so beside a steep edge they take in its tail.", "The rest of the states lies in shells that aren't named, such as most elements' outer s, or in no orbital, as between the atoms. Most metals' empty p shells aren't projected on, so their neighbours' counts and shares take in part of that weight.", "The d shell of Sc is wide enough to take in part of the neighbours' states, so its weight in the filled states and at the Fermi level can be too high."], "structure": {"cell": {"a": 3.956, "c": 4.241}, "sites": [["Sc", "1a", 0, 0, 0], ["Ga", "2e", 0, 0.5, 0.5], ["Si", "1c", 0.5, 0.5, 0]], "relaxed_in": "r²SCAN", "starting_structure": "a calculated one from the Alexandria database"}, "values": {"filled_shells": {"Sc 3d": {"electrons_per_atom": 2.1, "centre_eV": -2.73, "lower_mark_eV": -7.0, "upper_mark_eV": -0.5}, "Ga 4s": {"electrons_per_atom": 1.1, "centre_eV": -6.56, "lower_mark_eV": -10.6, "upper_mark_eV": -1.8}, "Ga 4p": {"electrons_per_atom": 2.1, "centre_eV": -4.34, "lower_mark_eV": -9.6, "upper_mark_eV": -0.9}, "Si 3p": {"electrons_per_atom": 2.6, "centre_eV": -3.78, "lower_mark_eV": -8.0, "upper_mark_eV": -1.2}}, "states_at_the_fermi_level_per_eV_per_atom": 0.34, "mean_states_per_eV_per_atom_in_ranges_from_the_fermi_level": {"−1.5 to 0 eV": 0.34, "−0.3 to 0 eV": 0.32, "0 to 0.3 eV": 0.4, "0 to 1.5 eV": 0.44}, "shares_at_the_fermi_level_percent": {"Ga 4p": 33, "Sc 3d": 30, "Si 3p": 16, "Ga 4s": 11, "the rest": 11}, "states_at_the_fermi_level_per_eV_per_atom_of_its_element": {"Sc 3d": 0.4, "Ga 4s": 0.073, "Ga 4p": 0.22, "Si 3p": 0.22}}, "ground_state": {"method": "r²SCAN", "program": "our DFT code", "energy_above_hull_meV_per_atom": 109, "magnetic_order": "none"}, "notes_on_the_results": {"notes": ["Within 1.5 eV of the Fermi level the density of states, per eV and atom and averaged over about 0.1 eV, is highest (0.56) at +1.25 eV. Within 1.5 eV of the Fermi level it is lowest (0.25) at −1.45 eV."]}, "run_times": {"this_property": ["Our DFT code, r²SCAN single point with density of states (4 atoms, 9×9×9 k-mesh, 4,624-point k-mesh for the density of states): 22 s on 4 vCPUs (Intel Xeon)."]}}